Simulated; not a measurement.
{"formula": "C8H7N3O3", "space_group": "Cc", "property": "effective masses", "method": {"name": "r²SCAN+rVV10 without spin–orbit coupling or phonons, as the bare bands' conductivity masses, averaged over each edge's carriers at 300 K", "program": "The DFT code and BoltzTraP2 26.3.1"}, "notes": ["A carrier's mass is the harmonic mean over directions.", "The distance to the next band is the least at one k-point, among the states within 0.1 eV of the edge.", "Values are capped at 50 mₑ. A heavier mass is only rough, and the interpolation's noise can make it far too light.", "Coordinates of k are in the reciprocal axes of the conventional cell."], "caution": "The crystal's structure or ground state is in some doubt; see the notes after the results.", "structure": {"cell": {"a": 7.368, "b": 19.286, "c": 5.991, "beta": 107.35}, "sites": [["C", "4a", 0, 0.056, 0], ["C", "4a", 0.0535, 0.1218, 0.6772], ["C", "4a", 0.1192, 0.0879, 0.8899], ["C", "4a", 0.2338, 0.4082, 0.1762], ["C", "4a", 0.3057, 0.4418, 0.3888], ["C", "4a", 0.3123, 0.274, 0.5698], ["C", "4a", 0.3574, 0.376, 0.0708], ["C", "4a", 0.4446, 0.2399, 0.4738], ["H", "4a", 0.0585, 0.0314, 0.168], ["H", "4a", 0.0956, 0.2497, 0.069], ["H", "4a", 0.0819, 0.4069, 0.0904], ["H", "4a", 0.151, 0.1453, 0.5961], ["H", "4a", 0.1331, 0.3366, 0.797], ["H", "4a", 0.1592, 0.2695, 0.4899], ["H", "4a", 0.2082, 0.4655, 0.47], ["O", "4a", 0.3856, 0.0481, 0.1745], ["O", "4a", 0.4001, 0.2016, 0.3006], ["O", "4a", 0.4265, 0.1188, 0.9134], ["N", "4a", 0.2794, 0.3416, 0.8602], ["N", "4a", 0.3246, 0.0847, 0.0004], ["N", "4a", 0.39, 0.3093, 0.76]], "relaxed_in": "r²SCAN+rVV10", "starting_structure": "a measured one from the Crystallography Open Database"}, "values": {"electron_mass_mₑ": 13, "electron_masses_by_direction_mₑ": {"at 21° from the normal to the ab plane": 7.3, "at 11° from [10−1]": 12, "along b": "over 50"}, "electron_density_of_states_mass_mₑ": 16, "effective_density_of_conduction_states_at_300_K_per_cm3": 1.6e+21, "conduction_bottom_at": "near k = (0.36, 0, −0.47)", "distance_to_the_next_conduction_band_eV": 0.0, "hole_mass_mₑ": 3.6, "hole_masses_by_direction_mₑ": {"along c": 1.6, "along b": 5.7, "normal to the bc plane": 44}, "hole_density_of_states_mass_mₑ": 4.9, "effective_density_of_valence_states_at_300_K_per_cm3": 2.7e+20, "valence_top_at": "zone-boundary point k = (0, 1, 0)", "distance_to_the_next_valence_band_eV": 0.09}, "ground_state": {"method": "r²SCAN+rVV10", "program": "dft", "energy_above_hull_meV_per_atom": 434, "magnetic_order": "none"}, "notes_on_the_results": {"notes": ["Electrons, whose edge lies at a point near k = (0.36, 0, −0.47): 7.26 mₑ at 21° from the normal to the ab plane, 12.4 at 11° from [10−1] and 77 along b, with a harmonic mean of 13.0. Their density-of-states mass, with all bands and valleys, is 16.2 mₑ. At the edge's own wavevector, the next band lies 0.06 eV higher. Among the states within 0.1 eV of the edge, that vertical distance falls to zero.", "The remaining notes are on the crystal's structure and ground state.", "In our tests on crystals of molecules, so narrow a gap in r²SCAN+rVV10 was typically 25 to 40% narrower than HSE06's, which may itself be too narrow."], "on_the_method": {"known_error": "We have no test on crystals of molecules or on bands as narrow as its electrons' and holes', whose masses depend strongly on the functional, and whose real carriers often hop as small polarons."}}, "run_times": {"this_property": ["r²SCAN+rVV10 single point with band energies, 5 runs (42 atoms, 24 k-points): from 8 s (bands at 1 k-point) to 60 s (bands at 320 k-points) on 16 vCPUs (AMD EPYC), summing to 3.0 min.", "BoltzTraP2, band interpolation and Boltzmann transport (42 atoms, 6 bands, 312 irreducible k-points): 5 s on 4 vCPUs (AMD EPYC).", "Together these used 48 vCPU-minutes."]}}